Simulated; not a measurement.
{"formula": "La2MoO5", "space_group": "I4/m", "property": "altermagnetism and spin splitting", "method": {"name": "r²SCAN+U (U = 2.7 eV on Mo)", "program": "dft", "known_error": "Its classing of a given order agreed with a second analysis for all 137 antiferromagnets in our tests, so it is as sure as the calculated order and structure."}, "notes": ["The remaining notes are on the crystal's structure and ground state.", "The gap in r²SCAN+U may be too narrow, but a U on Mo or W can also open a gap in a crystal that is really a metal.", "r²SCAN+U can choose the wrong magnetic order, or give one to a crystal that really has none.", "A U can give moments to a compound with one d electron that really has none, as it does the metal SrVO₃, and VO₂, whose ions really pair."], "caution": "The crystal's structure or ground state is in some doubt; see the notes after the results.", "structure": {"cell": {"a": 8.944, "c": 6.094}, "sites": [["La", "8h", 0.109, 0.321, 0], ["Mo", "4e", 0, 0, 0.2985], ["O", "4d", 0, 0.5, 0.25], ["O", "16i", 0.0936, 0.8122, 0.2342]], "relaxed_in": "r²SCAN+U (U = 2.7 eV on Mo)", "starting_structure": "a calculated one from the Open Quantum Materials Database"}, "values": {"is_altermagnet": false, "largest_spin_moment_within_a_sphere_μB": 0.38}, "ground_state": {"method": "r²SCAN+U", "program": "dft", "energy_above_hull_meV_per_atom": 97, "magnetic_order": "antiferromagnetic"}, "notes_on_the_results": {"notes": ["In the calculated order, spins are parallel out to 2.46 Å, and opposed in all of the Mo–Mo pairs at 3.64 Å. The real crystal's pattern can be another.", "It isn't an altermagnet, since a translation takes one spin's atoms to the other's, which makes the two spins' bands the same at every k-point. None of the orders that were searched is one.", "The remaining notes are on the crystal's structure and ground state.", "A U works against bonds between atoms of Mo or W, and favours moments in their place: in our tests with r²SCAN, it removed the pairs of MoO₂'s measured structure, and took the real La₂Mo₂O₇ from 9 to 67 meV per atom above the hull. This crystal has such bonds, so its energy above the hull is probably too high. Here such atoms have moments and lie near enough to bond, so those moments, the structure and any gap may be false."]}}